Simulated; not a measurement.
{"formula": "Sr2ZnMoO6", "space_group": "I4/m", "property": "point defect", "of": {"defect": "O vacancy", "site": ["O", "8h", 0.2189, 0.302, 0]}, "method": {"name": "r²SCAN supercell at one k-point, searched from several starting structures in PBEsol, corrected for its size, and set against HSE06's band edges", "program": "VASP 6.6.1, with our DFT code for the band edges and the permittivity, and pydefect 0.10.1 for the correction", "known_error": "Seven anion vacancies' levels were 0.6 eV from measured ones on average; formation energies were 0.5 eV off for Schottky and Frenkel pairs, nearly all in halides, and a like calculation of neutral oxygen vacancies was 0.8 eV off."}, "notes": ["In such a compound of Mo, HSE06's gap may be too wide as well as too narrow, and the levels' depths err with it. The edges' error also passes into the formation energies of charged states, and of those with a shallow or localised carrier.", "The remaining notes are on the crystal's structure and ground state.", "The gap in r²SCAN is typically 20 to 30% too narrow, by our tests."], "caution": "Some of these results are doubtful; see the notes after them.", "values": {"host_band_gap_eV": 3.64, "stable_charges": [2, 1, 0], "further_charges_may_be_stable": true, "transition_levels": [{"charges": "+2/+1", "above_valence_band_eV": 2.75, "below_conduction_band_eV": 0.89, "kind": "electron localised at the defect"}, {"charges": "+1/0", "above_valence_band_eV": null, "below_conduction_band_eV": null}], "formation_energy_with_fermi_level_at_valence_band_top_eV": {"+2": -5.13, "+1": -2.37, "0": null}, "formation_energy_with_fermi_level_in_mid_gap_eV": -1.48, "growth_for_these_energies": {"favours_the_defect": "most", "chemical_potentials_from_elements_at_0_K_eV": {"O": -3.26}, "in_equilibrium_with": ["solid ZnO from the Materials Project", "solid Sr₃MoO₆ (structure by analogy)", "solid SrMoO₄ from the Materials Project", "solid Sr₄Zn₅₁ from the Materials Project"]}, "opposite_growth": {"chemical_potentials_from_elements_at_0_K_eV": {"O": -1.1}, "in_equilibrium_with": ["O₂ gas at 1000 K and 1 bar"], "adds_to_formation_energy_eV": 2.16}, "unpaired_electrons": {"+2": 0, "+1": 1}, "capture_of_a_carrier": {"charge_before": 1, "captures": "hole", "zero_phonon_line_eV": 2.75, "relaxation_energy_eV": 0.88, "mean_phonon_energy_meV": 69, "huang_rhys_factor": null, "classical_barrier_to_nonradiative_capture_eV": 1.0, "emission_peak_if_radiative_eV": 1.87, "emission_width_at_300_K_eV": 0.62}}, "structure": {"cell": {"a": 5.562, "c": 8.019}, "sites": [["Sr", "4d", 0, 0.5, 0.25], ["Zn", "2a", 0, 0, 0], ["Mo", "2b", 0, 0, 0.5], ["O", "4e", 0, 0, 0.2607], ["O", "8h", 0.2189, 0.302, 0]], "relaxed_in": "r²SCAN", "starting_structure": "a measured one from the Crystallography Open Database"}, "ground_state": {"method": "r²SCAN", "program": "our DFT code", "energy_above_hull_meV_per_atom": 3, "magnetic_order": "none"}, "notes_on_the_results": {"notes": ["Charges from +2 to 0 were calculated, in a supercell of 60 atoms whose images lie 9.7 Å apart. There, at one mean-value k-point, away from Γ, VASP relaxed seven defect structures with PBEsol, and then, with r²SCAN, the best at each charge that the defect held. A relaxation stops, often at its first step in the second functional, once it is predicted to gain under 4 meV more in the first or 8 meV in the second, and that gain is counted. One that runs out of steps may have up to 50 meV left. The size correction (after Kumagai and Oba) uses a static permittivity of 30 to 37 by axis. Of two sites it is on the one that is lowest at a charge of +2, by 0.05 eV in PBEsol. Its other charges were started only there, and on another site its levels may differ.", "Aligned by the mean electrostatic potential, HSE06's valence-band top lies 0.89 eV below r²SCAN's, and its conduction-band bottom 0.24 eV above r²SCAN's, whose gap is 2.52 eV with the supercell's settings. Unless it is said below, a deep level stays put while those edges move, so its depth changes by that edge's shift.", "At the level (+2/+1) the electron is localised on a single Mo (one with 5 O neighbours). Its energy is taken from the orbital that it fills, in the distorted cell with that orbital empty, since r²SCAN would spread it out, and moves with the conduction-band bottom from r²SCAN to HSE06. The level (+1/0) isn't given: a further electron may well be held like the one before it, but this method can't show how deeply. It isn't known whether the defect can turn negative.", "At a charge of +2, its nearest Mo (at first 1.91 Å away) moves about 0.2 Å outwards, and its nearest Zn (at first 2.07 Å away) moves about 0.1 Å outwards. At a charge of +1 the defect has the localised electron. 69% of its orbital is on one Mo, with 24% in all on three O nearby. The Mo's 5 bonds to O, of 1.77 to 1.88 Å, change by between −0.02 and +0.11 Å.", "These energies put the crystal 3 meV per atom above its competing phases of other formulas, which is within the functional's error, so it is taken as level with them, which narrows the chemical potentials' range or fixes them.", "At a charge of +1 the defect can capture a hole from the valence-band top, which frees 2.75 eV. The atoms then move, by 4.0 amu^½ Å in mass-weighted distance, and give 0.88 eV to phonons, so the emission peaks at 1.87 eV. Of that relaxation, 0.29 eV is the correction for the cell's size, mostly for the ions' polarisation beyond it. The motion and its forces are only those within the cell. By the forces that set off that motion, the phonons' mean energy is 69 meV, and so the Huang–Rhys factor is 13. That makes the band 0.58 eV wide at half its height in the cold, and 0.62 eV at 300 K. The two states' parabolas cross 1.00 eV up, which is the classical barrier to capture without light. Any error in HSE06's gap passes into these energies. Stiff modes rule the phonons' mean energy, and far softer ones the atoms' motion, so that Huang–Rhys factor can't be trusted. The hole is taken from its band's edge, though by this method it first traps itself in this crystal, by 0.40 eV, which would lower the zero-phonon line by as much. In our tests in GaN, this method's emission peaks were 0.15 to 0.9 eV too low.", "By this method an electron also traps itself in the perfect crystal, by 0.37 eV, so no more than the rest of its depth binds it to the defect.", "These numbers aren't settled, and are only for information. With the Fermi level at the valence-band top, the formation energy came out at 1.25 eV or less at a charge of 0. A bound isn't a run's energy, but that of the next charge with a weakly bound carrier added.", "O₂ is taken as no richer than at 1000 K and 1 bar, and all else is at 0 K. With the Fermi level less than 2.56 eV above the valence-band top its energy is below zero, so it would form until it had pushed the Fermi level back."]}, "run_times": {"this_property": ["Our DFT code, r²SCAN single point (10 atoms, 4×4×4 k-mesh): 12 s on 4 vCPUs (AMD EPYC 7R43).", "Our DFT code, HSE06 single point with band energies (10 atoms, 4×4×4 k-mesh, bands at 4 k-points): 35 s on 16 vCPUs (AMD EPYC).", "Our DFT code, r²SCAN single point with band energies (10 atoms, 6×6×6 k-mesh, bands at 4 k-points): 8 s on 4 vCPUs (AMD EPYC).", "Our DFT code, r²SCAN DFPT Γ-point phonons, permittivity and Born charges with their ground state (10 atoms, 5×5×5 k-mesh, further k-points of its own for the field's response): 21 s on 16 vCPUs (AMD EPYC).", "pydefect, finite-size charge corrections, 8 runs: 2 to 4 s each on 4 vCPUs (AMD EPYC), summing to 20 s.", "Its runs, timed or not, include those on the perfect crystal, and any on an element, but not those behind its hull of competing phases."]}}